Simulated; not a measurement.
{"property": "capture of carriers at a defect's level", "host": "wurtzite GaN", "formula": "GaN", "space_group": "P6_3mc", "defect": "B on a site of Ga next to a vacancy of N", "symbol": "B_Ga–v_N", "level": "(+3/+2)", "series": ["Capture at the levels of B_Ga–v_N in wurtzite GaN", "Capture at the (+3/+2) level of B_Ga in wurtzite GaN, alone and with a neighbouring defect", "Capture at the (+3/+2) level of v_N in wurtzite GaN, alone and with a neighbouring defect"], "method": "Every value is calculated by DFT, and not measured, in our plane-wave PAW DFT code. Each is under its method's name: the screened hybrid HSE06; DD-r²SCAN, which is r²SCAN with a share of 1/ε∞ = 0.184 of unscreened exact exchange; the middle-range hybrid HISS; or plain r²SCAN, whose gap is too narrow. The cell has 156 sites, on r²SCAN's lattice, with one mean-value k-point and smooth cutoffs centred on 480 eV (HSE06 and HISS) and 510 eV (DD-r²SCAN and r²SCAN). Each charge's start came from a search of many sites, shapes and spins in r²SCAN and HSE06, on an earlier build. HSE06 relaxed those starts. To find two states that a downhill path joins, one charge's structure is then given the other charge and relaxed. Each method relaxed both states at those spins, and followed each along the line through the minima, with closed shells kept unpolarised. Lower electronic states were searched for at both minima's structures, and not at the other points. The points take a looser SCF tolerance than the default, which moved a test's energy by under 0.2 meV. Where the carrier leaves its orbital on the defect, the difference of the two curves is extended as a straight line. Levels have Kumagai and Oba's correction (Phys. Rev. B 89, 195205), and count from that method's own band edges. The ions beyond the cell are added, as a second vibration that a point charge displaces, to the relaxation energies, Huang–Rhys factors, light, barriers and cross-sections. Cross-sections follow Alkauskas, Yan and Van de Walle (Phys. Rev. B 90, 075202), on each method's anharmonic curves. All take HSE06's electron–phonon coupling with the bands within 26 meV of the edge, uncorrected for the cell's charge, and a point charge's Sommerfeld factor at HSE06's harmonic mean mass. That analysis is by our own code. There is no spin–orbit coupling, dispersion term, vibrational entropy or narrowing of the gap by vibrations.", "lab_check": {"result": "This kind missed most of the marks that were set before it was compared with measurements. Only its levels passed. The figures are HSE06's, mostly for Si, Ge and GaN, and no gate oxide or silicon nitride was checked.", "levels": "Passed in HSE06 and DD-r²SCAN, and missed in the other two. 55 of 57 were found, and missed by 0.13 eV on average (10% of the gap), and by up to 0.67. DD-r²SCAN's missed by 0.13, HISS's by 0.18 and r²SCAN's by 0.28. Differences within a host missed by 0.14 eV, which is 90% of their mean size, though those over 0.2 eV had the right sign in 93% of pairs. The only three in oxides (Ga₂O₃ and ZnO) were all about 0.4 eV too shallow (34 to 71% of their depth). HSE06's gaps of GaN and AlN are 8% too narrow, and the other hybrids' 5 to 16% too wide. Oxides' gaps may be further off.", "relaxation_energies": "Missed. 20 were too large by 0.17 eV on average (53% of the measured mean), as an offset and not a factor, and the other hybrids' were larger still. In GaN about 0.07 eV of that comes from how the measured ones are defined. Changes within a host were good to 28%, and those over 0.1 eV had the right sign in 96% of pairs. Ten phonon energies were 37% too low, largely as they leave out the ions beyond the cell.", "light": "Missed. All 16 energies were too low, by 0.45 eV on average (17%; DD-r²SCAN's missed by 12% and HISS's by 11%) and by up to 1.3 in ZnO, though changes over 0.2 eV within a host all had the right sign. Ten widths in GaN were within 11% on average, but their order was unreliable.", "cross_sections": "Missed badly. 30 of 44 got a value. The 16 that release under three times their relaxation energy were off by a median factor of 10, and by up to 10⁵. The other 14 were off by a median factor of about 6,000, and by up to 10¹⁰ or more, nearly all too low, as were all 7 at attractive centres.", "barriers": "Missed. The cross-sections' own had a value for only 11, which missed by 0.02 eV on average, or as much as their size. Of the 16 classical barriers on the curves, 8 were under 0.1 eV, and the rest were 0.12 to 2.3 eV. So a high barrier or a small cross-section here doesn't show that the real capture is slow."}, "known_error": "A random sample, of 69 levels of 25 defects, was repeated in HSE06 in a cell about twice as large, at one k-point. In gaps over 2 eV the levels moved by 0.3% of the gap on average, the relaxation energies by 1.5% of their mean and the barriers by 5% of theirs. In narrower gaps those were 1.3%, 7% and 27%, the last mostly in a few cases. Cross-sections typically moved under twofold, but at worst by over 10⁵ (in Ge). By the later, fuller set of those repeats, about one in nine distances between the minima, and one in seven Huang–Rhys factors, moved by 10% or more. Searching 26 crossings in all coordinates changed their barriers by about 20% of their mean, and lowered 5 by over 0.1 eV. In a small cell, VASP's HSE06 repeated 172 sums of the two relaxation energies to 0.3% of their mean in the wider gaps, and to 0.5% in the narrower. In one more it ended in another electronic state, and was 55% higher. A barrier that rests on an extended curve is rough. Searching 61 defects again, with three times the random moves, found a lower state at 7 of their 183 stable charges (4%).", "definitions": "Q is the mass-weighted distance along the straight line from the higher charge's minimum (x = 0) to the lower's (x = 1). A charge's relaxation energy is its energy at the other's structure above its own minimum. Its phonon energy is from the cell's curvature along Q about that minimum, and its Huang–Rhys factor counts the phonons in its relaxation. A barrier on the curves is the least classical energy at which the two states meet, with the carrier at its band's edge. Tunnelling or a crossing off the line can make a real activation energy far lower, and a repulsive centre's field adds to it. Marcus's is (released − λ)²/4λ, for the mean relaxation energy λ, where the two are within twofold. A capture is inverted if it releases more than the final charge's relaxation energy. Light's energies are vertical ones, between the level and that band's edge. They're given where they lie in the gap and both charges keep the carrier on the defect, and don't show that it glows. A width is at half height, for a Gaussian. It takes one vibration along the line for all those in the cell, and so is narrower than they would give wherever soft and stiff ones both take part. A cross-section is for direct capture by many phonons alone, into one final structure, and is the coefficient over √(3kT/m), with the density-of-states mass. It leaves out capture through excited or hydrogen-like states, other vibrations, Auger capture and light, so a real one can be far larger. The carrier is taken to be in its band, though many oxides trap holes by themselves. A host's atom between the sites, with an empty site beside it, has sometimes just swung aside by about 1 Å, with its bonds whole. A small v is a vacancy.", "notes_with_values_in_HSE06_unless_they_name_another_method": ["Some of these results are doubtful; see the notes after them."], "band_gap_eV": {"HSE06": 3.21, "DD-r²SCAN": 3.69, "HISS": 4.06, "r²SCAN": 2.36}, "level_above_valence_band_eV": {"HSE06": 0.89, "DD-r²SCAN": 1.09, "HISS": 1.35, "r²SCAN": 0.27}, "distance_between_the_minima_u½Å": {"HSE06": 4.2, "DD-r²SCAN": 4.14, "HISS": 4.08, "r²SCAN": 4.17}, "longest_move_of_an_atom_Å": {"HSE06": 0.28, "DD-r²SCAN": 0.28, "HISS": 0.27, "r²SCAN": 0.28}, "part_of_each_relaxation_energy_from_ions_beyond_the_cell_eV": 0.14, "states": [{"charge": 3, "net_spin_μB": 0, "structure_in_HSE06": "One B lies 0.54 Å from a 4-fold site of Ga, with 3 N at 1.52 to 1.53 Å. A 4-fold site of N is empty, 2.49 Å from the B.", "relaxation_energy_eV": {"HSE06": 0.98, "DD-r²SCAN": 1.0, "HISS": 1.07, "r²SCAN": 0.88}, "phonon_energy_meV": {"HSE06": 20, "DD-r²SCAN": 20, "HISS": 21, "r²SCAN": 19}, "Huang_Rhys_factor": {"HSE06": 44.0, "DD-r²SCAN": 44.0, "HISS": 45.0, "r²SCAN": 40.0}}, {"charge": 2, "net_spin_μB": 1, "structure_in_HSE06": "One B lies 0.53 Å from a 4-fold site of Ga, with 3 N at 1.52 to 1.53 Å. A 4-fold site of N is empty, 2.48 Å from the B.", "relaxation_energy_eV": {"HSE06": 1.05, "DD-r²SCAN": 1.06, "HISS": 1.1, "r²SCAN": 0.98}, "phonon_energy_meV": {"HSE06": 22, "DD-r²SCAN": 22, "HISS": 23, "r²SCAN": 21}, "Huang_Rhys_factor": {"HSE06": 43.0, "DD-r²SCAN": 43.0, "HISS": 43.0, "r²SCAN": 42.0}}], "electron_capture": {"reaction": "B_Ga–v_N(+3) + e⁻ → B_Ga–v_N(+2)", "centre": "attractive", "energy_released_eV": {"HSE06": 2.32, "DD-r²SCAN": 2.6, "HISS": 2.71, "r²SCAN": 2.1}, "barrier_rests_on_an_extended_curve_in": "HSE06, DD-r²SCAN, HISS and r²SCAN", "Marcus's_barrier_eV": {"HSE06": 0.42, "DD-r²SCAN": 0.6, "HISS": 0.61, "r²SCAN": 0.36}, "emitted_light_eV": {"HSE06": 1.27, "DD-r²SCAN": 1.54, "HISS": 1.61, "r²SCAN": 1.11}, "its_width_at_0_K_eV": {"HSE06": 0.41, "DD-r²SCAN": 0.41, "HISS": 0.42, "r²SCAN": 0.4}, "absorbed_light_that_frees_the_carrier_eV": {"DD-r²SCAN": 3.6, "HISS": 3.78}, "doubts_on_the_cross_section": "An attractive centre often captures much faster through its hydrogen-like states.", "direct_multiphonon_cross_section_at_300_K_cm²": {"HSE06": 2.7e-17, "DD-r²SCAN": 2.6e-19, "HISS": 9.7e-20, "r²SCAN": 2.6e-16}, "its_range_among_the_hybrids_in_decades": 2.4, "in_HSE06": {"coupling_eV_per_u½Å": 0.076, "coupling_taken_at": "B_Ga–v_N(+2)", "Sommerfeld_factor_at_300_K": 22.0, "coefficient_at_300_K_cm³_per_s": 7.2e-10, "cross_section_cm²": {"150 K": 2.4e-18, "450 K": 2.1e-16}, "its_activation_energy_near_300_K_eV": 0.12}}, "hole_capture": {"reaction": "B_Ga–v_N(+2) + h⁺ → B_Ga–v_N(+3)", "centre": "repulsive", "energy_released_eV": {"HSE06": 0.89, "DD-r²SCAN": 1.09, "HISS": 1.35, "r²SCAN": 0.27}, "barrier_on_the_curves_eV": {"HSE06": 0.0, "DD-r²SCAN": 0.0, "HISS": 0.02}, "Marcus's_barrier_eV": {"HSE06": 0.0, "DD-r²SCAN": 0.0, "HISS": 0.02, "r²SCAN": 0.12}, "emitted_light_eV": {"DD-r²SCAN": 0.09, "HISS": 0.28}, "absorbed_light_that_frees_the_carrier_eV": {"HSE06": 1.94, "DD-r²SCAN": 2.15, "HISS": 2.45, "r²SCAN": 1.25}, "doubts_on_the_cross_section": "A point charge overstates the repulsion of so heavy or weakly screened a carrier.", "direct_multiphonon_cross_section_at_300_K_cm²": {"HSE06": 5.8e-20, "DD-r²SCAN": 6.3e-20, "HISS": 3.6e-20, "r²SCAN": 4.2e-22}, "its_range_among_the_hybrids_in_decades": 0.2, "in_HSE06": {"coupling_eV_per_u½Å": 0.0042, "coupling_taken_at": "B_Ga–v_N(+3)", "Sommerfeld_factor_at_300_K": 7.2e-05, "coefficient_at_300_K_cm³_per_s": 5.8e-13, "cross_section_cm²": {"150 K": 3.9e-21, "450 K": 1.9e-19}, "its_activation_energy_near_300_K_eV": 0.08}}, "agreement_between_methods": {"the_level_lies": {"in the gap's lower half": "HSE06, DD-r²SCAN, HISS and r²SCAN"}, "the_lower_barrier_on_the_curves_is": {"the hole's": "HSE06, DD-r²SCAN, HISS and r²SCAN"}, "the_electron's_capture_is": {"inverted": "HSE06, DD-r²SCAN, HISS and r²SCAN"}, "the_hole's_capture_is": {"not inverted": "HSE06 and r²SCAN", "inverted": "DD-r²SCAN and HISS"}, "range_of_λ_among_the_hybrids_as_percent_of_its_mean": 6}, "atoms_in_HSE06": {"orbital_that_takes_the_carrier": "By Löwdin's projections at x = 0.5 and one k-point, which can make like atoms differ, it has 21% on Ga1 (mostly p), 20% on Ga2 (mostly p) and 14% on Ga3 (mostly p), and 6% on the half of the atoms that is furthest from the defect.", "bonds_and_near_distances_that_change_most_Å_from_+3_to_+2": ["Ga2–Ga1 3.864 → 3.396", "Ga3–Ga1 3.909 → 3.445", "Ga2–Ga3 3.913 → 3.452", "Ga2–N7 1.858 → 1.900", "N6–Ga1 1.857 → 1.900", "Ga1–N4 1.869 → 1.911", "Ga2–N5 1.870 → 1.911", "N8–Ga1 1.860 → 1.897", "N9–Ga2 1.860 → 1.896"], "shortest_distances_between_a_vacancy's_neighbours_Å": ["Ga–Ga 3.86 → 3.40 (3.18 in the perfect crystal)", "Ga–Ga 3.91 → 3.44 (3.18 in the perfect crystal)", "Ga–Ga 3.91 → 3.45 (3.18 in the perfect crystal)", "Ga–B 3.97 → 3.76 (3.18 in the perfect crystal)", "Ga–B 3.98 → 3.77 (3.18 in the perfect crystal)", "Ga–B 4.04 → 3.82 (3.18 in the perfect crystal)"], "columns": "atom | place at x = 0, in Å from the defect's middle | move to x = 1, in Å | moments at x = 0 and 1, in μB | Bader charges likewise", "nearest_atoms": ["B1 | 1.02 0.59 0.41 | -0.01 0.00 0.00 | 0.00 0.02 | 2.22 2.21", "N1 | 0.64 1.89 -0.28 | 0.01 0.01 0.00 | 0.00 0.01 | -1.88 -1.88", "N2 | 1.95 -0.39 -0.28 | 0.01 0.00 0.00 | 0.00 0.01 | -1.88 -1.88", "N3 | 0.66 0.38 1.88 | 0.01 0.00 0.00 | 0.00 0.01 | -1.87 -1.88", "Ga1 | -2.95 0.52 0.35 | 0.21 -0.15 -0.10 | 0.00 0.19 | 1.59 1.40", "Ga2 | -1.02 -2.83 0.35 | -0.03 0.25 -0.10 | 0.00 0.19 | 1.59 1.40", "Ga3 | -1.03 -0.60 -2.86 | -0.02 -0.01 0.28 | 0.00 0.15 | 1.62 1.48", "N4 | -2.60 0.34 2.18 | 0.01 -0.01 -0.02 | 0.00 0.03 | -1.66 -1.66", "N5 | -1.01 -2.43 2.18 | 0.00 0.01 -0.02 | 0.00 0.03 | -1.66 -1.66", "N6 | -2.59 2.17 -0.42 | 0.01 -0.03 0.00 | 0.00 0.03 | -1.66 -1.66", "N7 | 0.59 -3.34 -0.42 | -0.02 0.02 0.00 | 0.00 0.02 | -1.66 -1.66", "N8 | -4.21 -0.60 -0.42 | -0.01 0.00 0.00 | 0.00 0.04 | -1.66 -1.67", "N9 | -2.63 -3.35 -0.42 | -0.01 -0.01 0.00 | 0.00 0.04 | -1.66 -1.67"]}, "curves_in_HSE06": {"columns": "x | Q in u½Å | the cell's energy in eV above its own minimum, of B_Ga–v_N(+3) | of B_Ga–v_N(+2). Brackets mark a point that the curve leaves out, as one charge's electrons are changing their state there or before it, and a dash one that wasn't obtained.", "points": ["-1.81 | -7.60 | 2.616 | –", "-1.33 | -5.58 | 1.402 | –", "-0.86 | -3.62 | 0.595 | (2.620)", "-0.41 | -1.72 | 0.136 | 1.689", "0.00 | 0.00 | 0.000 | 0.906", "0.25 | 1.05 | 0.052 | 0.526", "0.50 | 2.10 | 0.209 | 0.241", "0.75 | 3.15 | 0.473 | 0.062", "1.00 | 4.20 | 0.841 | 0.000", "1.38 | 5.80 | 1.583 | 0.148", "1.76 | 7.40 | (2.456) | 0.602", "2.16 | 9.08 | (3.071) | (1.338)", "3.22 | 13.54 | – | (4.440)"]}, "host_crystal": {"primitive_cell_Å": ["3.1839 0.0000 0.0000", "-1.5920 2.7574 0.0000", "0.0000 0.0000 5.1846"], "supercell_matrix": [[3, -1, 1], [-2, -3, 2], [1, -2, -2]], "nearest_image_Å": 12.6, "means_over_directions_in_r²SCAN": {"optical_permittivity": 5.43, "static_permittivity": 9.95, "mean_longitudinal_optical_phonon_meV": 91}, "masses_of_one_band_and_valley_in_HSE06": {"electron": {"density_of_states": 0.2, "harmonic_mean": 0.2}, "hole": {"density_of_states": 1.4, "harmonic_mean": 0.51}}}, "notes_on_the_results": {"notes_with_values_in_HSE06_unless_they_name_another_method": ["B_Ga–v_N(+2) is never the lowest charge (a negative U), by at least 0.13 eV: +3 and +1 are equal at 0.76 eV from the valence band's edge."]}, "run_times": ["HSE06 relaxation and search for lower electronic states in our DFT code, 3 runs (155 atoms): 20 to 23 s each on one H100.", "HSE06 in our DFT code: both charges' relaxations, the points of both curves, and the searches for lower electronic states (155 atoms): 144 s on one H100.", "HSE06 relaxation of the perfect supercell, and band edges in the primitive cell, in our DFT code (156 atoms): 19 s on one H200.", "HSE06 electron–phonon couplings with the band edges in our DFT code (155 atoms): 119 s on one H100.", "DD-r²SCAN in our DFT code: both charges' relaxations, the points of both curves, and the searches for lower electronic states (155 atoms): 178 s on one H100.", "DD-r²SCAN relaxation of the perfect supercell, and band edges in the primitive cell, in our DFT code (156 atoms): 17 s on one H200.", "HISS in our DFT code: both charges' relaxations, the points of both curves, and the searches for lower electronic states (155 atoms): 195 s on one H100.", "HISS relaxation of the perfect supercell, and band edges in the primitive cell, in our DFT code (156 atoms): 28 s on one H200.", "r²SCAN in our DFT code: both charges' relaxations, the points of both curves, and the searches for lower electronic states (155 atoms): 673 s on 32 vCPUs (AMD EPYC 9755).", "r²SCAN relaxation of the perfect supercell, and band edges in the primitive cell, in our DFT code (156 atoms): 12 s on one H200."]}